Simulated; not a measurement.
{"formula": "Pb2IBrF2", "space_group": "P4mm", "property": "electric field gradients and quadrupole couplings", "method": {"name": "r²SCAN+rVV10", "program": "dft", "known_error": "In our tests on 74 crystals, 83 quadrupole couplings of various elements lay typically 10% from the measured ones, and within 25% four times in five, though small ones can be far off."}, "notes": ["The gradients are for atoms at rest. Vzz is the tensor's principal value of largest size. A coupling is the size of eQVzz/h, for the isotope's tabulated quadrupole moment Q (Stone, IAEA, INDC(NDS)-0833, 2021). A site's number counts its element's sites in the structure's order.", "Spin–orbit coupling is left out, which can move the gradients at and beside Pb and I. In our tests it moved some heavy elements' by next to nothing, and Bi's in Bi₂Se₃ by over half.", "We haven't compared a gradient at Pb1 and Pb2 with measurement, so the known error doesn't cover it.", "The remaining notes are on the crystal's structure and ground state.", "Without spin–orbit coupling, the gap in r²SCAN+rVV10 of a halide of Tl or Pb is typically about 10% too narrow.", "With spin–orbit coupling a gap in r²SCAN+rVV10 is usually too narrow, so it needn't be nearer the real one than the gap without."], "caution": "The crystal's structure or ground state is in some doubt; see the notes after the results.", "values": {"sites": {"Pb1": {"Vzz_1e21_V_per_m2": 9.9, "asymmetry": 0.0}, "Pb2": {"Vzz_1e21_V_per_m2": 9.01, "asymmetry": 0.0}, "I": {"Vzz_1e21_V_per_m2": -2.67, "asymmetry": 0.0, "isotope": "127I", "quadrupole_coupling_size_MHz": 44.4, "highest_NQR_line_MHz": 13.3}, "Br": {"Vzz_1e21_V_per_m2": -11.2, "asymmetry": 0.0, "Vzz_axis": "along c", "isotope": "79Br", "quadrupole_coupling_size_MHz": 83.9, "highest_NQR_line_MHz": 41.9}, "F": {"Vzz_1e21_V_per_m2": -0.49, "asymmetry": 0.02}}}, "structure": {"cell": {"a": 4.193, "c": 8.175}, "sites": [["Pb", "1a", 0, 0, 0], ["Pb", "1b", 0.5, 0.5, 0.3519], ["I", "1a", 0, 0, 0.5451], ["Br", "1b", 0.5, 0.5, 0.8608], ["F", "2c", 0.5, 0, 0.1809]], "relaxed_in": "r²SCAN+rVV10", "starting_structure": "a calculated one, made by putting other elements into a structure from the Materials Project or the Crystallography Open Database and relaxing it with the learned potential PET-OMat"}, "ground_state": {"method": "r²SCAN+rVV10", "program": "dft", "energy_above_hull_meV_per_atom": 5, "magnetic_order": "none"}, "notes_on_the_results": {"notes": ["By Löwdin's projections, Br's p orbital along the axis of Vzz holds 1.89 electrons, and the two across it 1.77 each on average. These counts move charge from anions to cations, so they compare only between sites with like neighbours, and to about 0.03 electron. In our tests an imbalance of under 0.2 electron followed the gradient poorly.", "The remaining notes are on the crystal's structure and ground state.", "The crystal's strongest bonds, judged by their lengths, formed layers before its relaxation, and now form a three-dimensional network."]}, "run_times": {"this_property": ["r²SCAN+rVV10 single point with electric field gradients (6 atoms, 294 k-points): 22 s on 4 vCPUs (Intel Xeon).", "r²SCAN+rVV10 single point (6 atoms, 294 k-points): 21 s on 4 vCPUs (Intel Xeon).", "Together these used 2.9 vCPU-minutes."]}}